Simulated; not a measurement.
{"formula": "MgPt4Cu3", "space_group": "Pmma", "property": "electric field gradients and quadrupole couplings", "method": {"name": "r²SCAN", "program": "dft", "known_error": "These runs use's own PAW data, which differ from the ground state's."}, "notes": ["The gradients are for atoms at rest. Vzz is the tensor's principal value of largest size. A coupling is the size of eQVzz/h, for the isotope's tabulated quadrupole moment Q (Stone, IAEA, INDC(NDS)-0833, 2021). A site's number counts its element's sites in the structure's order.", "Spin–orbit coupling is left out, which can move the gradients at and beside Pt. In our tests it moved some heavy elements' by next to nothing, and Bi's in Bi₂Se₃ by over half."], "caution": "Some of these results are doubtful; see the notes after them.", "values": {"sites": {"Mg": {"Vzz_1e21_V_per_m2": -0.33, "asymmetry": 0.33, "isotope": "25Mg", "quadrupole_coupling_size_MHz": 1.61, "highest_NQR_line_MHz": 0.472}, "Pt1": {"Vzz_1e21_V_per_m2": 7.4, "asymmetry": 0.51, "Vzz_axis": "at 38° to its shortest bond (to Cu)"}, "Pt2": {"Vzz_1e21_V_per_m2": -4.96, "asymmetry": 0.77, "Vzz_axis": "at 42° to its shortest bond (to Cu)"}, "Cu1": {"Vzz_1e21_V_per_m2": -1.09, "asymmetry": 0.36, "isotope": "63Cu", "quadrupole_coupling_size_MHz": 5.8, "highest_NQR_line_MHz": 2.96}, "Cu2": {"Vzz_1e21_V_per_m2": -0.58, "asymmetry": 0.31, "isotope": "63Cu", "quadrupole_coupling_size_MHz": 3.07, "highest_NQR_line_MHz": 1.56}, "Cu3": {"Vzz_1e21_V_per_m2": -0.65, "asymmetry": 0.13, "isotope": "63Cu", "quadrupole_coupling_size_MHz": 3.47, "highest_NQR_line_MHz": 1.74}}}, "structure": {"cell": {"a": 8.734, "b": 5.701, "c": 4.466}, "sites": [["Mg", "2a", 0, 0, 0], ["Pt", "4h", 0, 0.2534, 0.5], ["Pt", "4k", 0.25, 0.2568, 0.1035], ["Cu", "2b", 0, 0.5, 0], ["Cu", "2e", 0.25, 0, 0.5963], ["Cu", "2f", 0.25, 0.5, 0.6105]], "relaxed_in": "r²SCAN", "starting_structure": "a calculated one from the Alexandria database"}, "ground_state": {"method": "r²SCAN", "program": "dft", "energy_above_hull_meV_per_atom": 56, "magnetic_order": "none"}, "notes_on_the_results": {"notes": ["By Löwdin's projections in the DFT code, Pt1's d orbitals hold 9.26 electrons, and dxy + dx²−y² − (dxz + dyz)/2 − dz² is −0.11, with z along the axis of Vzz; Pt2's d orbitals hold 9.25 electrons, and dxy + dx²−y² − (dxz + dyz)/2 − dz² is +0.06, with z along the axis of Vzz. These counts move charge from anions to cations, so they compare only between sites with like neighbours, and to about 0.03 electron. A positive imbalance makes Vzz more positive, but uneven p orbitals, which aren't counted, often outweigh it.", "The gradient at Pt1 and Pt2 is what is left of large parts that cancel.", "At Mg, Cu1, Cu2 and Cu3, a coarser mesh of k-points may change the gradient by up to a quarter, or by 0.04 × 10²¹ V/m² where it is small.", "We haven't compared a gradient at Pt1 and Pt2 with measurement, so the known error doesn't cover it."]}, "run_times": {"this_property": ["r²SCAN single point with electric field gradients (16 atoms, 800 k-points): 1.8 min on 4 vCPUs (Intel Xeon).", "r²SCAN single point with electric field gradients on a coarser k-mesh as a check (16 atoms, 384 k-points): 82 s on 4 vCPUs (Intel Xeon).", "r²SCAN single point (16 atoms, 384 k-points): 53 s on 16 vCPUs (Intel Xeon).", "Together these used 27 vCPU-minutes."]}}